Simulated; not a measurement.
{"series": "XPS lines: P in place of the Si on the dangling bonds in a stack of HfO₂/SiO₂ on Si(001)", "what_changes": "the site. The atom with the hole differs too, as each member says", "about": "These values are gathered from the members' own records, and the series may have further members that aren't given here. A pair of members is compared in the methods that have both. The methods disagree on it if two put it in opposite orders, each by more than any stated margin, and it's otherwise too close to tell if one is within that margin. Signs are counted likewise. A percentage is null where the mean size is within the margin. Agreement between methods doesn't show that they're right.", "quantities": [{"quantity": "the change that the defect makes in an atom's O 1s binding energy, in eV, with the defect in charge 0", "methods_and_checks": ["XPS binding energies by ΔSCF in VASP 6.6.1, with plane waves to 420 eV and PAW potentials, in the screened hybrid HSE06, the meta-GGA r²SCAN and the GGA PBEsol, each self-consistent. A binding energy is the total energy with one core electron taken from one atom, less the ground state's, with the atoms held. The valence electrons relax about the hole. The hole is spherical and has no spin, and the other core electrons are frozen, so there are no multiplets, spin–orbit splittings, satellites or widths. The structures were relaxed beforehand in our DFT code's HSE06. The runs have the one k-point (¼, ¼, ¼). The electron leaves the cell, and the hole's periodic images are removed by this study's own solution of Komsa and Pasquarello's model, with the layers' calculated optical permittivities. That leaves a lone hole at its nearest interface, with the thick layer on each side going on for ever, and with any layer of under 8.5 Å between them as it is. No layer has free carriers. The defect has the lowest form that a search found near its site, from starts that were built by rule or proposed by learned potentials. It's named as it was built, and its bonds show what it became. Only a few of the added and near atoms have a hole. Most near ones were picked for a bond to an added atom or for the largest change of their potential in our DFT code, so they aren't typical. Each charge has the spin that a search for lower electronic states found in our DFT code, and keeps it with the hole. Of the charges that stayed at the defect, those given are up to three that HSE06 has lowest as the Fermi level crosses the gap of Si, with the one at its top, and the neutral one of a bare O vacancy. None under −4 was tried, and those over +4 only for some impurities and added protons. The defect's own images are removed by that model too, with static permittivities, and its cell is lined up with the clean stack at the far atoms. Each binding energy is calculated as a difference from the same line in a gas, and put on an absolute scale by the measured O 1s at 539.9 eV in H₂O (as given in Huang, J. Chem. Theory Comput., 20, 7990, 2024). A shift uses no measured value. The valence edge of Si is its bulk's, at the layer's middle in the clean stack, in each functional's own bands, and a crystal's includes spin–orbit coupling. Its distance from this cell's last filled level is our DFT code's, with r²SCAN's for PBEsol. A measurement from the Fermi level is higher by that level's height over the edge. Against measurements, this study's HSE06 values (r²SCAN's at metals) were off on average by 0.32 eV (28.4%) in 55 shifts of atoms at interfaces or defects (with the right sign in 50 of the 51 of 0.3 eV or more), 0.33 eV (12.1%) in 16 shifts between layers (with the right sign in 16 of the 16 of 0.3 eV or more) and 0.42 eV (42% of a typical shift of 1 eV) in 38 lines counted from another element's or from a metal's Fermi level. Our marks are 25% with nine right signs in ten for each of the first two groups, and 0.5 eV for the third. By those, the first misses. Without GeO₂'s values, whose miss led us to change Ge's PAW file, the first group was 0.29 eV (26.6%) off, and the first misses. 49 more measured values have no calculated one. A measured peak's assignment to a bonding is itself often inferred, and some were measured on another shell, as Ga's and Ge's 3d. Of the shifts in the first two groups, O's 12 were 0.50 eV (32.1%) off. As a test of the frozen core, HSE06's shifts between gas molecules were set against all-electron ΔSCF in PySCF: O 1s was, on average over 15 shifts, 0.02 eV (1%) off. Each value is one atom's, in one small model, and atoms of one bonding differ by a few tenths of an eV in a glass. The core is frozen but for the hole."], "members": [{"member": "a dangling bond on Si, backed by two Si and one O, with P in place of the Si (built at H102 and Si91), 0.5 Å into the Si from interface 1: O97, bonded to the added P, with bonds to one P and one Si", "HSE06": 0.11, "r²SCAN": 0.12, "PBEsol": 0.12}, {"member": "a dangling bond on Si, backed by two Si and one O, with P in place of the Si (built at H114 and Si4), 0.4 Å into the Si from interface 4: O110, bonded to the added P, with bonds to one P and one Si", "HSE06": 0.17, "r²SCAN": 0.18, "PBEsol": 0.19}], "agreement": {"margin": 0.1, "all methods": {"on_each_member's_sign": {"agree": 2, "disagree": 0}, "on_each_pair's_order": {"agree": 0, "disagree": 0, "too_close_to_tell": 1}}, "r²SCAN against HSE06": {"on_each_member's_sign": {"agree": 2, "disagree": 0}, "on_each_pair's_order": {"agree": 0, "disagree": 0, "too_close_to_tell": 1}, "mean_difference": 0.01, "mean_absolute_difference_as_percent_of_the_mean_size": 7.1, "mean_absolute_difference_in_changes_between_members_as_percent_of_their_mean_size": null}, "PBEsol against HSE06": {"on_each_member's_sign": {"agree": 2, "disagree": 0}, "on_each_pair's_order": {"agree": 0, "disagree": 0, "too_close_to_tell": 1}, "mean_difference": 0.015, "mean_absolute_difference_as_percent_of_the_mean_size": 10.7, "mean_absolute_difference_in_changes_between_members_as_percent_of_their_mean_size": null}}}, {"quantity": "the added atom's P 2p₃/₂ binding energy from the valence edge of Si, in eV, with the defect in charge 0", "methods_and_checks": ["XPS binding energies by ΔSCF in VASP 6.6.1, with plane waves to 420 eV and PAW potentials, in the screened hybrid HSE06, the meta-GGA r²SCAN and the GGA PBEsol, each self-consistent. A binding energy is the total energy with one core electron taken from one atom, less the ground state's, with the atoms held. The valence electrons relax about the hole. The hole is spherical and has no spin, and the other core electrons are frozen, so there are no multiplets, spin–orbit splittings, satellites or widths. The structures were relaxed beforehand in our DFT code's HSE06. The runs have the one k-point (¼, ¼, ¼). The electron leaves the cell, and the hole's periodic images are removed by this study's own solution of Komsa and Pasquarello's model, with the layers' calculated optical permittivities. That leaves a lone hole at its nearest interface, with the thick layer on each side going on for ever, and with any layer of under 8.5 Å between them as it is. No layer has free carriers. The defect has the lowest form that a search found near its site, from starts that were built by rule or proposed by learned potentials. It's named as it was built, and its bonds show what it became. Only a few of the added and near atoms have a hole. Most near ones were picked for a bond to an added atom or for the largest change of their potential in our DFT code, so they aren't typical. Each charge has the spin that a search for lower electronic states found in our DFT code, and keeps it with the hole. Of the charges that stayed at the defect, those given are up to three that HSE06 has lowest as the Fermi level crosses the gap of Si, with the one at its top, and the neutral one of a bare O vacancy. None under −4 was tried, and those over +4 only for some impurities and added protons. The defect's own images are removed by that model too, with static permittivities, and its cell is lined up with the clean stack at the far atoms. Each binding energy is calculated as a difference from the same line in a gas, and put on an absolute scale by the measured P 2p₃/₂ at 136.87 eV in PH₃ (as given in Perry, J. Am. Chem. Soc., 97, 4899, 1975, on an old scale that is probably about 0.2 eV low). A shift uses no measured value. The valence edge of Si is its bulk's, at the layer's middle in the clean stack, in each functional's own bands, and a crystal's includes spin–orbit coupling. Its distance from this cell's last filled level is our DFT code's, with r²SCAN's for PBEsol. A measurement from the Fermi level is higher by that level's height over the edge. Against measurements, this study's HSE06 values (r²SCAN's at metals) were off on average by 0.32 eV (28.4%) in 55 shifts of atoms at interfaces or defects (with the right sign in 50 of the 51 of 0.3 eV or more), 0.33 eV (12.1%) in 16 shifts between layers (with the right sign in 16 of the 16 of 0.3 eV or more) and 0.42 eV (42% of a typical shift of 1 eV) in 38 lines counted from another element's or from a metal's Fermi level. Our marks are 25% with nine right signs in ten for each of the first two groups, and 0.5 eV for the third. By those, the first misses. Without GeO₂'s values, whose miss led us to change Ge's PAW file, the first group was 0.29 eV (26.6%) off, and the first misses. 49 more measured values have no calculated one. A measured peak's assignment to a bonding is itself often inferred, and some were measured on another shell, as Ga's and Ge's 3d. As a test of the frozen core, HSE06's shifts between gas molecules were set against all-electron ΔSCF in PySCF: P 2p was, on average over 2 shifts, 0.44 eV (8%) too large. Each value is one atom's, in one small model, and atoms of one bonding differ by a few tenths of an eV in a glass. The core is frozen but for the hole."], "members": [{"member": "a dangling bond on Si, backed by two Si and one O, with P in place of the Si (built at H102 and Si91), 0.5 Å into the Si from interface 1: P290, added, with bonds to two Si and one O", "HSE06": 129.52, "r²SCAN": 129.71, "PBEsol": 129.88}, {"member": "a dangling bond on Si, backed by two Si and one O, with P in place of the Si (built at H114 and Si4), 0.4 Å into the Si from interface 4: P290, added, with bonds to two Si and one O", "HSE06": 129.6, "r²SCAN": 129.79, "PBEsol": 129.94}], "agreement": {"margin": 0.1, "all methods": {"on_each_member's_sign": {"agree": 2, "disagree": 0}, "on_each_pair's_order": {"agree": 0, "disagree": 0, "too_close_to_tell": 1}}, "r²SCAN against HSE06": {"on_each_member's_sign": {"agree": 2, "disagree": 0}, "on_each_pair's_order": {"agree": 0, "disagree": 0, "too_close_to_tell": 1}, "mean_difference": 0.19, "mean_absolute_difference_as_percent_of_the_mean_size": 0.1, "mean_absolute_difference_in_changes_between_members_as_percent_of_their_mean_size": null}, "PBEsol against HSE06": {"on_each_member's_sign": {"agree": 2, "disagree": 0}, "on_each_pair's_order": {"agree": 0, "disagree": 0, "too_close_to_tell": 1}, "mean_difference": 0.35, "mean_absolute_difference_as_percent_of_the_mean_size": 0.3, "mean_absolute_difference_in_changes_between_members_as_percent_of_their_mean_size": null}}}, {"quantity": "the change that the defect makes in an atom's Si 2p binding energy, in eV, with the defect in charge 0", "methods_and_checks": ["XPS binding energies by ΔSCF in VASP 6.6.1, with plane waves to 420 eV and PAW potentials, in the screened hybrid HSE06, the meta-GGA r²SCAN and the GGA PBEsol, each self-consistent. A binding energy is the total energy with one core electron taken from one atom, less the ground state's, with the atoms held. The valence electrons relax about the hole. The hole is spherical and has no spin, and the other core electrons are frozen, so there are no multiplets, spin–orbit splittings, satellites or widths. The structures were relaxed beforehand in our DFT code's HSE06. The runs have the one k-point (¼, ¼, ¼). The electron leaves the cell, and the hole's periodic images are removed by this study's own solution of Komsa and Pasquarello's model, with the layers' calculated optical permittivities. That leaves a lone hole at its nearest interface, with the thick layer on each side going on for ever, and with any layer of under 8.5 Å between them as it is. No layer has free carriers. The defect has the lowest form that a search found near its site, from starts that were built by rule or proposed by learned potentials. It's named as it was built, and its bonds show what it became. Only a few of the added and near atoms have a hole. Most near ones were picked for a bond to an added atom or for the largest change of their potential in our DFT code, so they aren't typical. Each charge has the spin that a search for lower electronic states found in our DFT code, and keeps it with the hole. Of the charges that stayed at the defect, those given are up to three that HSE06 has lowest as the Fermi level crosses the gap of Si, with the one at its top, and the neutral one of a bare O vacancy. None under −4 was tried, and those over +4 only for some impurities and added protons. The defect's own images are removed by that model too, with static permittivities, and its cell is lined up with the clean stack at the far atoms. Each binding energy is calculated as a difference from the same line in a gas, and put on an absolute scale by the measured Si 2p at 107.3 eV in SiH₄ (as given in Ozaki, arXiv:1607.05544, 2016). A shift uses no measured value. The valence edge of Si is its bulk's, at the layer's middle in the clean stack, in each functional's own bands, and a crystal's includes spin–orbit coupling. Its distance from this cell's last filled level is our DFT code's, with r²SCAN's for PBEsol. A measurement from the Fermi level is higher by that level's height over the edge. Against measurements, this study's HSE06 values (r²SCAN's at metals) were off on average by 0.32 eV (28.4%) in 55 shifts of atoms at interfaces or defects (with the right sign in 50 of the 51 of 0.3 eV or more), 0.33 eV (12.1%) in 16 shifts between layers (with the right sign in 16 of the 16 of 0.3 eV or more) and 0.42 eV (42% of a typical shift of 1 eV) in 38 lines counted from another element's or from a metal's Fermi level. Our marks are 25% with nine right signs in ten for each of the first two groups, and 0.5 eV for the third. By those, the first misses. Without GeO₂'s values, whose miss led us to change Ge's PAW file, the first group was 0.29 eV (26.6%) off, and the first misses. 49 more measured values have no calculated one. A measured peak's assignment to a bonding is itself often inferred, and some were measured on another shell, as Ga's and Ge's 3d. Of the shifts in the first two groups, Si's 36 were 0.20 eV (10.8%) off. As a test of the frozen core, HSE06's shifts between gas molecules were set against all-electron ΔSCF in PySCF: Si 2p was, on average over 5 shifts, 0.26 eV (12%) too large. Each value is one atom's, in one small model, and atoms of one bonding differ by a few tenths of an eV in a glass. The core is frozen but for the hole."], "members": [{"member": "a dangling bond on Si, backed by two Si and one O, with P in place of the Si (built at H102 and Si91), 0.5 Å into the Si from interface 1: Si81, bonded to the added P, with bonds to three Si and one P", "HSE06": 0.33, "r²SCAN": 0.32, "PBEsol": 0.29}, {"member": "a dangling bond on Si, backed by two Si and one O, with P in place of the Si (built at H114 and Si4), 0.4 Å into the Si from interface 4: Si15, bonded to the added P, with bonds to three Si and one P", "HSE06": 0.28, "r²SCAN": 0.27, "PBEsol": 0.24}], "agreement": {"margin": 0.1, "all methods": {"on_each_member's_sign": {"agree": 2, "disagree": 0}, "on_each_pair's_order": {"agree": 0, "disagree": 0, "too_close_to_tell": 1}}, "r²SCAN against HSE06": {"on_each_member's_sign": {"agree": 2, "disagree": 0}, "on_each_pair's_order": {"agree": 0, "disagree": 0, "too_close_to_tell": 1}, "mean_difference": -0.01, "mean_absolute_difference_as_percent_of_the_mean_size": 3.3, "mean_absolute_difference_in_changes_between_members_as_percent_of_their_mean_size": null}, "PBEsol against HSE06": {"on_each_member's_sign": {"agree": 2, "disagree": 0}, "on_each_pair's_order": {"agree": 0, "disagree": 0, "too_close_to_tell": 1}, "mean_difference": -0.04, "mean_absolute_difference_as_percent_of_the_mean_size": 13.1, "mean_absolute_difference_in_changes_between_members_as_percent_of_their_mean_size": null}}}]}